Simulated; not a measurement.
{"formula": "CdMnO3", "space_group": "R-3", "property": "magnetic ground state among collinear orders", "method": {"name": "r²SCAN+U (U = 1.7 eV on Mn)", "program": "dft", "known_error": "On oxides and halides with a U in our tests, it told rightly whether a magnet has a net moment or is an antiferromagnet in 158 of 184, missed measured ordered moments by 0.3 μB on average, and gave an order to 10 of 11 that really have none. Its competing phases and elements may have used any of our builds. Put on one zero, their energies agreed within 0.13 meV per atom in nine of ten, but about one magnetic run in fifty ended in another state."}, "notes": ["The moments are spins alone, and a site's is that within a sphere whose radius is about 0.4 of its atom's shortest bond.", "In our tests on oxides, the gap in r²SCAN with a U missed measured ones by 0.5 eV on average, and was about as often too wide as too narrow."], "caution": "Some of these results are doubtful; see the notes after them.", "values": {"magnetic_order": "ferromagnetic", "kind_of_order_is_decided_in_this_method": true, "net_moment_μB_per_formula_unit": 3.0, "magnetisation_T": 0.62, "site_moments_μB": {"Mn": 2.68, "O": -0.03}, "list_of_orders": [{"order": "parallel spins", "energy_meV_per_magnetic_atom": 0}, {"order": "spins opposed in none of the Mn–Mn pairs at 2.96 Å and half at 4.81 Å", "energy_meV_per_magnetic_atom": 1.6}, {"order": "spins opposed in 1/3 of the Mn–Mn pairs at 2.96 Å and none at 4.81 Å", "energy_meV_per_magnetic_atom": 3.0}, {"order": "spins opposed in none of the Mn–Mn pairs at 2.96 Å and all at 4.81 Å", "energy_meV_per_magnetic_atom": 3.3}, {"order": "spins opposed in all of the Mn–Mn pairs at 2.96 Å and all at 4.81 Å", "energy_meV_per_magnetic_atom": 4.0}]}, "structure": {"cell": {"a": 5.118, "c": 14.913}, "sites": [["Cd", "6c", 0, 0, 0.1341], ["Mn", "6c", 0, 0, 0.3387], ["O", "18f", 0.0112, 0.3912, 0.9286]], "relaxed_in": "r²SCAN+U (U = 1.7 eV on Mn)", "starting_structure": "a calculated one from the Open Quantum Materials Database"}, "ground_state": {"method": "r²SCAN+U", "program": "dft", "energy_above_hull_meV_per_atom": 20}, "notes_on_the_results": {"notes": ["By their coarse meshes of k-points, the list's energies can be several meV off.", "This is the lowest state found from ten collinear starts. The list's distances and energies, per Mn, are from rougher runs with fewer k-points, on the structure relaxed from parallel spins. With the two compared states relaxed and with the full k-points, the best other state of short period (spins opposed in 1/3 of the pairs at 2.96 Å and none at 4.81 Å) lies 2.4 meV per Mn higher. An order that turns over less often, as with two layers up and two down, or unevenly, as with one spin in four, lies closer to parallel spins, at +1.6 meV per Mn with the full k-points, but isn't counted as the best other state. The list leaves out further states, from +3.9 up."]}}